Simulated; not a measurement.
{"formula": "Ag2GaAlO4", "space_group": "P-3m1", "property": "point defect", "of": {"defect": "Dy on Ag's site"}, "method": {"name": "HSE06 supercell at one k-point, with the atoms held where r²SCAN left them after a search in PBEsol, and corrected for its size, with the 4f electrons of Dy held in the core, as many as Dy³⁺ has", "program": "VASP 6.6.1, with our DFT code for the band gap and the permittivities, and pydefect 0.10.1 for the correction", "known_error": "This sort of defect wasn't checked systematically, but donors' levels deeper than 0.1 eV were 0.3 eV from measured ones on average, and anion vacancies' 0.5 eV; any level at which the 4f shell of Dy gains or loses an electron is missing, and so is any charge that needs one."}, "notes": ["Charges from +2 to 0 were calculated, in a supercell of 96 atoms whose images lie 10.2 Å apart. There, at one mean-value k-point, away from Γ, VASP relaxed seven defect structures with PBEsol, and then, with r²SCAN, the best at each charge that the defect held. A relaxation stops, often at its first step in the second functional, once it is predicted to gain under 4 meV more in the first or 8 meV in the second, and that gain is counted. One that runs out of steps may have up to 50 meV left. The size correction (after Kumagai and Oba) uses a static permittivity of 8.2 to 11.4 by axis.", "Only the nearest neighbours are listed, so longer bonds may be left out.", "The remaining notes are on the crystal's structure and ground state.", "r²SCAN puts Cu's and Ag's filled d levels too high, so such a compound's gap is typically 0.8 to 1.5 eV too narrow, and can close."], "caution": "Some of these results are doubtful; see the notes after them.", "values": {"host_band_gap_eV": 2.42, "stable_charges": [2, 1, 0], "further_charges_may_be_stable": true, "transition_levels": [{"charges": "+2/+1", "above_valence_band_eV": 1.92, "below_conduction_band_eV": 0.51}, {"charges": "+1/0", "above_valence_band_eV": 2.41, "below_conduction_band_eV": 0.01}]}, "structure": {"cell": {"a": 2.931, "c": 12.349}, "sites": [["Ag", "2d", "1/3", "2/3", 0.253], ["Ga", "1a", 0, 0, 0], ["Al", "1b", 0, 0, 0.5], ["O", "2d", "1/3", "2/3", 0.0827], ["O", "2d", "1/3", "2/3", 0.4238]], "relaxed_in": "r²SCAN", "starting_structure": "a calculated one from the Open Quantum Materials Database"}, "ground_state": {"method": "r²SCAN", "program": "our DFT code", "energy_above_hull_meV_per_atom": 8, "magnetic_order": "none"}, "notes_on_the_results": {"notes": ["VASP then ran HSE06 on three of the defect's structures and on the perfect cell, with the atoms held. Those are the states that were stable in r²SCAN or might become so, and the hybrid hasn't tested any other charge. The valence-band top is the perfect cell's highest level, moved by r²SCAN's step from its k-point to the true top, and the gap of 2.4 eV is HSE06's by our DFT code.", "As the Fermi level rises through the gap, the defect's charge goes from +2 to +1, then 0. (+2/+1) lies 1.92 eV above the valence-band top and 0.51 eV below the conduction-band bottom. (+1/0) lies 2.41 eV above the valence-band top and 0.01 eV below the conduction-band bottom. No negative state was found to be stable in the gap.", "Counting from the valence-band top, the study from r²SCAN's energies, in the same gap, has (+2/+1) at 1.99 eV; (+1/0) at 2.35 eV.", "At a charge of +2, it has 2 O at 2.11 Å, where Ag had 2 O at 2.11 Å. At a charge of +1, with one unpaired electron, it has 2 O at 2.13 Å, where Ag had 2 O at 2.11 Å. At a charge of 0, it has 2 O at 2.14 Å, where Ag had 2 O at 2.11 Å.", "The 4f electrons of Dy are held in the core, so any band edge, level or trapping that they would bring is left out. No run was made at a negative charge, since the search stops where PBEsol shows no level of the defect's own for more electrons, so such a state isn't ruled out.", "HSE06 often makes so wide a gap too narrow, by a few tenths of an eV or, in the widest, by over 2 eV, so levels may lie further from one edge or both than is given, and one just inside the true gap may be missed."]}, "run_times": {"this_property": ["Our DFT code, r²SCAN single point (8 atoms, 128 k-points): 5 s on 4 vCPUs (AMD EPYC).", "Our DFT code, HSE06 single point with band energies (8 atoms, 225 k-points, bands at 3 k-points): 62 s on 16 vCPUs (AMD EPYC).", "Our DFT code, r²SCAN single point with band energies (8 atoms, 225 k-points, bands at 4 k-points): 7 s on 4 vCPUs (AMD EPYC).", "Our DFT code, r²SCAN DFPT Γ-point phonons, permittivity and Born charges with their ground state (8 atoms, 225 k-points, further k-points of its own for the field's response): 18 s on 16 vCPUs (AMD EPYC).", "pydefect, finite-size charge corrections, 8 runs: 2 to 4 s each on 4 vCPUs, summing to 24 s.", "Its runs, timed or not, include those on the perfect crystal, and the semilocal search for the defect's structures."]}}